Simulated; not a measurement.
{"formula": "IrP3O9", "space_group": "P-1", "property": "point defect", "of": {"defect": "S on O's site", "site": ["O", "2i", 0.0904, 0.2688, 0.1003]}, "method": {"name": "r²SCAN supercell at one k-point, searched from several starting structures in PBEsol, corrected for its size, and set against HSE06's band edges", "program": "VASP 6.6.1, with our DFT code for the band edges and the permittivity, and pydefect 0.10.1 for the correction", "known_error": "This sort of defect wasn't checked systematically, but donors' levels deeper than 0.1 eV were 0.4 eV from measured ones on average, and anion vacancies' 0.6 eV; formation energies were 0.5 eV off for Schottky and Frenkel pairs, nearly all in halides, and a like calculation of neutral oxygen vacancies was 0.8 eV off."}, "notes": ["The band edges are HSE06's, by our DFT code, 4.2 eV apart. Aligned by the mean electrostatic potential, HSE06's valence-band top lies 0.95 eV below r²SCAN's, and its conduction-band bottom 0.57 eV above r²SCAN's, whose gap is 2.71 eV with the supercell's settings. These values leave out spin–orbit coupling, which narrows the ground state's gap by 0.15 eV. Unless it is said below, a deep level stays put while those edges move, so its depth changes by that edge's shift.", "An electron that might trap itself beside it wasn't sought. Only the nearest neighbours are listed, so longer bonds may be left out.", "The remaining notes are on the crystal's structure and ground state.", "In our tests on compounds of Rh, Ir, Pd, Pt or Au with oxygen or a halogen, the gap in r²SCAN was typically 30 to 50% narrower than HSE06's, which may itself be too wide.", "With spin–orbit coupling a gap in r²SCAN is usually too narrow, so it needn't be nearer the real one than the gap without."], "caution": "Some of these results are doubtful; see the notes after them.", "structure": {"cell": {"a": 5.012, "b": 7.053, "c": 10.382, "alpha": 98.48, "beta": 92.13, "gamma": 92.15}, "sites": [["Ir", "1a", 0, 0, 0], ["Ir", "1g", 0, 0.5, 0.5], ["P", "2i", 0.2363, 0.3076, 0.2303], ["P", "2i", 0.4767, 0.0478, 0.8202], ["P", "2i", 0.4997, 0.3349, 0.6411], ["O", "2i", 0.0858, 0.2925, 0.3505], ["O", "2i", 0.0904, 0.2688, 0.1003], ["O", "2i", 0.1873, 0.0789, 0.8429], ["O", "2i", 0.2042, 0.3538, 0.6254], ["O", "2i", 0.3297, 0.8779, 0.0689], ["O", "2i", 0.3385, 0.6613, 0.4769], ["O", "2i", 0.3807, 0.5133, 0.2387], ["O", "2i", 0.452, 0.8608, 0.3062], ["O", "2i", 0.485, 0.1721, 0.2305]], "relaxed_in": "r²SCAN", "starting_structure": "a calculated one from the Materials Project"}, "values": {"stable_charges": null, "transition_levels": null, "formation_energy_with_fermi_level_at_valence_band_top_eV": null, "formation_energy_with_fermi_level_in_mid_gap_eV": null}, "ground_state": {"method": "r²SCAN", "program": "our DFT code", "energy_above_hull_meV_per_atom": 0, "magnetic_order": "none"}, "notes_on_the_results": {"notes": ["Charges from +2 to −2 were calculated, in a supercell of 104 atoms whose images lie 11.7 Å apart. There, at one mean-value k-point, away from Γ, VASP relaxed 16 defect structures with PBEsol, and then, with r²SCAN, the best at each charge that the defect held. A relaxation stops, often at its first step in the second functional, once it is predicted to gain under 4 meV more in the first or 8 meV in the second, and that gain is counted. One that runs out of steps may have up to 50 meV left. The size correction (after Kumagai and Oba) uses a static permittivity of 4.5 to 4.6 by axis. Of three sites it is on the one that is lowest at a charge of 0, by 0.18 and 1.31 eV in PBEsol. Its other charges were started only there, and on another site its levels may differ. Of the nine sites that O has, only three were calculated.", "The defect's levels aren't settled, since at a charge of −2 a run didn't finish or didn't settle.", "The study goes on without counting those runs of the defect, so none of the numbers below is settled. As the Fermi level rises through the gap, the defect's charge goes from +1 to 0. (+1/0) lies 0.63 eV above the valence-band top and 3.61 eV below the conduction-band bottom: its hole traps itself on a single Ir (one with 5 O and 1 S neighbours). That comes from the closed shell's own orbital, counted from the band edge, which avoids the self-interaction that spreads such a carrier. This level moves with that edge, so HSE06's shift is no part of its depth. This study doesn't try the perfect crystal, which may trap a hole as deeply by itself.", "At a charge of 0, it has 1 P at 1.97 Å and 1 Ir at 2.31 Å, where O had 1 P at 1.50 Å and 1 Ir at 2.05 Å, and lies 0.6 Å off the site. At a charge of +1 the defect has the trapped hole. 62% of its orbital is on one Ir, with 22% on one S nearby. The Ir's 5 bonds to O, of 2.05 to 2.11 Å, shorten by between 0.01 and 0.05 Å, and its bond to S, of 2.31 Å, shortens by 0.09 Å.", "Formation energy, not settled: 1.25 eV with the Fermi level in mid-gap (0.62 eV at the valence-band top and 1.25 eV at the conduction-band bottom), under the conditions of growth that favour the defect most, with chemical potentials, counted from the elements at 0 K, of −0.60 eV for S and −1.75 eV for O, in equilibrium with solid P₂O₅ from the Materials Project and solid Ir₂S₃ from the Materials Project.", "At a charge of +1 the defect can capture an electron from the conduction-band bottom, which frees 3.61 eV. Its luminescence isn't settled, since its levels aren't, so these numbers are only for information. The atoms then move, by 1.9 amu^½ Å in mass-weighted distance, and give 0.62 eV to phonons, so the emission peaks at 2.99 eV. Of that relaxation, 0.23 eV is the correction for the cell's size, mostly for the ions' polarisation beyond it. The motion and its forces are only those within the cell. By the forces that set off that motion, the phonons' mean energy is 101 meV, and so the Huang–Rhys factor is 6.1. That makes the band 0.59 eV wide at half its height in the cold, and 0.60 eV at 300 K. The two states' parabolas cross 3.6 eV up, which is the classical barrier to capture without light. Any error in HSE06's gap passes into these energies.", "At a charge of −2 at least one starting structure didn't settle, or rearranged the whole cell, and is left out."]}, "run_times": {"this_property": ["Our DFT code, r²SCAN single point (26 atoms, 30 k-points): 19 s on 4 vCPUs (AMD EPYC).", "Our DFT code, HSE06 single point with band energies (26 atoms, 30 k-points, bands at 6 k-points): 3.2 min on 16 vCPUs (AMD EPYC).", "Our DFT code, r²SCAN single point with band energies (26 atoms, 64 k-points, bands at 4 k-points): 11 s on 16 vCPUs (AMD EPYC).", "Our DFT code, r²SCAN DFPT Γ-point phonons, permittivity and Born charges with their ground state (26 atoms, 48 k-points, further k-points of its own for the field's response): 98 s on 16 vCPUs (AMD EPYC).", "pydefect, finite-size charge corrections, 15 runs: 2 to 5 s each on 4 vCPUs, summing to 42 s.", "Its runs, timed or not, include those on the perfect crystal, and any on an element, but not those behind its hull of competing phases."]}}